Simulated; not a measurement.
{"formula": "MnPd7", "space_group": "Fm-3m", "property": "plasma frequency and Fermi velocity", "method": {"name": "r²SCAN", "program": "The DFT code and BoltzTraP2 26.3.1", "known_error": "In our tests on 28 metals, its plasma frequencies missed the measured ones by 13% in the median and were mostly too high, most of all in the magnets Fe and FeSn, at 1.7 and 2.6 times the measured."}, "notes": ["BoltzTraP2 interpolated the bands from 969 irreducible k-points. The sums over the Fermi surface are at 300 K, without spin–orbit coupling. The plasma frequency is Drude's, unscreened. All electrons are taken to have one mean free path λ, which isn't calculated. Correlations that make electrons heavier are left out.", "These are the figures of the magnetic order that is given, and can change much with that order.", "The remaining notes are on the crystal's structure and ground state.", "r²SCAN can give a metal moments that are too large, or that the real one lacks, and can choose the wrong order."], "structure": {"cell": {"a": 7.816}, "sites": [["Mn", "4a", 0, 0, 0], ["Pd", "4b", 0.5, 0.5, 0.5], ["Pd", "24d", 0, 0.25, 0.25]], "relaxed_in": "r²SCAN", "starting_structure": "a calculated one from the Open Quantum Materials Database"}, "values": {"plasma_frequency_eV": 5.99, "rms_fermi_velocity_1e5_m_per_s": 4.38, "resistivity_times_mean_free_path_1e-16_ohm_m2": 7.59, "spin_polarisation_of_current_percent": 8}, "ground_state": {"method": "r²SCAN", "program": "dft", "energy_above_hull_meV_per_atom": 0, "magnetic_order": "ferromagnetic"}, "notes_on_the_results": {"notes": ["The mean plasma frequency is 4.40 eV for the majority spin and 4.07 eV for the minority spin, which add in squares. In these sums the two spins have 0.23 and 0.84 states per eV and atom, with root-mean-square velocities of 6.94 and 3.36 × 10⁵ m/s. With one relaxation time, the current's spin polarisation is 8%, in favour of the majority spin."]}, "run_times": {"this_property": ["r²SCAN single point with band energies, 2 runs (8 atoms, 9×9×9 k-mesh, spin-polarised): 13 s (bands at 35 k-points) and 16 s (bands at 72 k-points) on 4 vCPUs (AMD EPYC).", "r²SCAN single point with band energies, 9 runs (8 atoms, 9×9×9 k-mesh, spin-polarised): from 11 s (bands at 165 k-points) to 23 s (bands at 320 k-points) on 16 vCPUs, summing to 2.4 min.", "BoltzTraP2, band interpolation and Boltzmann transport, 5 runs (8 atoms, 30 bands): from 38 s (35 irreducible k-points) to 65 s (969 irreducible k-points) on 4 vCPUs (AMD EPYC), summing to 4.0 min.", "Together these used 57 vCPU-minutes."]}}